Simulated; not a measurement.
{"material": "amorphous SiO₂/largely crystalline HfO₂ with an oxide layer of 75% Sn and 25% La", "family": "dipole layers between amorphous silica and largely crystalline hafnia", "design": {"dopant": "Sn", "codopant": "La", "share": 25}, "added_cations_1e14_per_cm2": {"La": 1.81, "Sn": 5.44}, "method": "Learned potentials made this structure. NEP89 quenched the two films, and PET-MAD relaxed them, and then, with every mass set to 25 u, melted the middle of the stack at 5000 K, held it at 3200 K for 4.5 ps, cooled it to 1400 K in 9 ps and then to 100 K, and relaxed it. r²SCAN at 500 eV (PAW, Γ point, dipole correction) then relaxed it for up to 12 steps, towards 0.12 eV/Å. Atoms tagged 0 stayed where the potentials put them, and those tagged 2 moved as one body. The undoped stacks' and crystalline oxides' values were calculated beforehand in the DFT code, with the same PAW files. A threshold shift is the vacuum step of a blank, which is the same stack with a layer of HfO₂, less this stack's.", "check_against_measurements": "This method missed its check: for six elements, differences between mean shifts were 0.32 V off, where 0.25 was allowed and predicting no change gives 0.44. That supports a large change's direction, and not its size. The other quantities are unchecked. No measured shift was compared for Sn.", "limits": "There is no silicon channel, gate metal or fixed charge, and the layer was put at the interface by hand. The potentials have no explicit long-range electrostatics. PET-MAD's energies favour large dipoles more than r²SCAN's do, so it probably exaggerates differences between layers. The slab's free faces can set its gap. The melt's height is fixed by an assumed volume for each oxide, which the added thickness mostly repeats.", "note": "This is one small glass. Its step scatters from glass to glass by 0.6 to 1.2 V, depending on the layer, so only the mean of many is a prediction. A state's shares are as the DFT code divides it among the atoms, and another division would give other shares.", "zero_of_the_shifts": "The blank only adds HfO₂ to HfO₂, which should shift nothing, yet its vacuum step lies 0.26 ± 0.05 V from that of the stack with no layer, for an unknown cause. So the zero of these shifts is unsure by about that much, and those from the blank were mostly more negative than the measured ones. This layer's mean shift is negative from the blank and positive from the stack with no layer, so the calculation doesn't show which way it moves a threshold.", "threshold_shift_of_all_cells_V": {"mean": -0.218, "standard_error": 0.074, "cells": 124, "mean_from_the_stack_with_no_layer": 0.048}, "r2SCAN": {"vacuum_step_hafnia_less_silica_eV": -2.416, "slab_gap_eV": 2.04, "highest_filled_state_shares": {"O": 0.96, "Si": 0.03, "Hf": 0.0, "Sn": 0.01, "La": 0.0}, "lowest_empty_state_shares": {"O": 0.56, "Si": 0.01, "Hf": 0.04, "Sn": 0.38, "La": 0.01}, "threshold_shift_V": 0.472, "largest_force_left_eV_per_angstrom": 0.073, "dopants": {"La": {"effective_coordination_number": 5.72, "oxygen_bond_angstrom": 2.435, "share_of_its_oxygens_on_Si": 0.55, "share_of_its_oxygens_on_Hf": 0.36}, "Sn": {"effective_coordination_number": 4.72, "oxygen_bond_angstrom": 2.022, "share_of_its_oxygens_on_Si": 0.35, "share_of_its_oxygens_on_Hf": 0.61}}, "Si_O_Si_bridges": 41, "oxygens_on_one_Si": 15, "O_O_bonds": 0}, "structure_from_the_learned_potentials": {"cell_angstrom": [10.5, 10.5, 29.0], "elements": "O O O O O Si Si O Si Si Si Si O O O O O O Si O O O Si O Si Si O Si Si O O O O O O Si O O O O Si O O O O Si Si Si O O O Si Si Si O O O O O O O Si O O O Si O O Si Si O O Hf Hf O Hf Hf O Hf O O O O O Hf O O O O Hf O O Hf Hf Hf Hf Hf O Hf O O Hf Hf O O O O O O O O Hf O O Hf O Hf O O O O O Hf O O Hf O O O O O Hf O O O O Hf O Hf O O O Hf O O O Sn La O Sn O O O La O O Sn O O O Sn O O Sn Sn O O", "tags": "11100010101011010011110001001100010111001110101101010011110111000111000021212112221112111112212111112221211122222222222121111112212221112112122211111111111111111111111", "positions_angstrom": [[7.644, 0.573, 9.818], [1.126, 8.182, 9.317], [10.454, 7.454, 11.6], [3.056, 2.138, 5.145], [9.836, 2.84, 7.438], [6.588, 8.017, 8.394], [9.481, 6.098, 11.662], [6.633, 6.939, 7.19], [2.749, 8.252, 9.168], [5.746, 5.693, 6.702], [6.041, 3.324, 11.263], [9.728, 3.36, 5.883], [9.493, 9.428, 10.241], [3.836, 1.518, 18.162], [7.892, 8.933, 8.24], [1.228, 9.669, 11.563], [4.562, 0.267, 6.312], [6.863, 2.815, 7.378], [6.338, 6.456, 11.293], [3.043, 1.54, 10.514], [7.308, 2.365, 11.691], [6.28, 7.324, 9.832], [1.737, 2.535, 5.978], [1.404, 1.349, 7.055], [3.181, 6.99, 6.558], [0.999, 5.078, 9.873], [0.522, 5.616, 8.387], [4.098, 9.515, 7.179], [0.348, 8.687, 10.616], [3.461, 0.109, 12.589], [2.936, 9.624, 8.33], [5.341, 8.984, 8.068], [10.031, 4.957, 6.008], [1.848, 5.42, 16.151], [1.696, 6.51, 6.156], [4.176, 1.244, 11.633], [3.389, 8.578, 10.638], [2.014, 6.028, 10.696], [3.284, 7.019, 8.192], [5.412, 4.876, 8.064], [3.665, 8.107, 16.868], [0.53, 1.424, 9.553], [6.624, 4.791, 11.423], [1.871, 3.975, 6.747], [4.749, 2.723, 12.137], [6.883, 3.196, 5.783], [1.551, 2.212, 10.552], [2.817, 4.844, 14.926], [3.531, 8.483, 6.056], [0.898, 2.269, 12.005], [0.426, 2.668, 5.023], [2.756, 9.263, 12.005], [5.512, 3.273, 8.178], [0.095, 1.511, 8.01], [10.115, 4.94, 10.756], [8.091, 6.729, 11.225], [1.708, 3.642, 9.785], [1.275, 3.358, 17.985], [6.562, 4.777, 5.653], [5.53, 0.444, 11.218], [7.968, 0.056, 12.487], [8.636, 10.09, 9.035], [9.449, 0.382, 7.912], [4.343, 6.039, 5.978], [8.344, 2.953, 5.175], [7.113, 0.77, 11.326], [5.609, 2.936, 9.738], [6.44, 7.233, 12.851], [0.892, 5.282, 6.848], [4.426, 1.811, 5.936], [4.299, 2.592, 7.359], [5.72, 2.302, 5.088], [7.337, 1.836, 23.547], [0.59, 2.801, 19.906], [2.084, 0.693, 23.967], [0.394, 8.025, 19.806], [3.836, 1.843, 23.547], [5.344, 6.945, 19.975], [8.931, 10.488, 18.627], [2.081, 5.946, 23.975], [0.334, 3.096, 21.968], [9.084, 8.386, 23.916], [3.937, 4.189, 18.323], [1.399, 0.739, 16.265], [3.83, 2.762, 19.879], [5.589, 0.692, 23.97], [2.125, 1.702, 20.157], [4.676, 6.183, 11.36], [8.976, 7.058, 20.005], [7.363, 2.768, 19.756], [7.315, 1.317, 18.334], [0.332, 5.622, 22.16], [3.832, 7.096, 23.544], [0.42, 9.425, 16.05], [9.085, 9.754, 22.438], [2.486, 2.174, 16.855], [7.148, 8.038, 19.876], [2.079, 4.326, 20.252], [10.466, 5.633, 15.021], [7.209, 9.34, 18.368], [9.082, 5.944, 23.977], [0.334, 1.839, 23.548], [5.586, 9.757, 22.442], [5.752, 4.212, 20.244], [5.584, 5.948, 23.974], [2.028, 9.346, 20.35], [5.562, 1.71, 20.051], [2.235, 6.921, 19.748], [7.337, 0.371, 22.149], [5.584, 3.135, 23.922], [9.085, 3.131, 23.93], [2.083, 9.76, 22.438], [2.081, 8.388, 23.91], [0.333, 8.348, 21.958], [7.335, 7.093, 23.547], [0.333, 0.374, 22.152], [9.084, 4.503, 22.455], [7.344, 3.094, 21.968], [5.58, 8.389, 23.916], [10.206, 7.584, 15.277], [3.835, 8.348, 21.958], [0.307, 6.233, 18.501], [2.143, 5.405, 18.36], [2.168, 8.426, 16.441], [10.221, 10.12, 14.239], [5.512, 0.257, 18.508], [3.109, 3.313, 15.324], [7.339, 8.343, 21.96], [3.833, 5.621, 22.161], [4.714, 8.098, 15.674], [3.838, 0.374, 22.154], [5.584, 4.509, 22.452], [2.086, 3.134, 23.922], [5.506, 9.506, 20.31], [9.061, 4.201, 20.103], [7.213, 3.962, 18.008], [0.332, 7.095, 23.544], [3.826, 6.629, 17.678], [3.716, 8.263, 19.92], [9.083, 0.688, 23.968], [9.05, 9.483, 20.355], [7.336, 5.62, 22.161], [2.081, 4.507, 22.451], [3.836, 3.096, 21.965], [9.46, 5.902, 13.27], [9.226, 5.162, 16.676], [7.873, 3.791, 15.911], [8.796, 8.475, 13.309], [9.055, 10.402, 16.582], [5.871, 6.898, 14.697], [9.406, 1.705, 19.621], [7.631, 1.927, 15.126], [0.048, 9.186, 18.193], [9.71, 1.725, 13.379], [2.747, 8.062, 13.086], [7.228, 8.665, 14.992], [5.528, 5.427, 18.59], [4.127, 9.124, 18.098], [5.517, 0.344, 16.505], [1.74, 5.166, 13.681], [7.241, 0.02, 15.759], [9.579, 3.705, 14.75], [6.53, 5.242, 15.562], [8.9, 5.582, 18.606], [3.056, 6.24, 12.373], [4.067, 5.706, 14.277], [7.146, 6.573, 18.276]]}, "structure_after_r2SCAN": {"cell_angstrom": [10.5, 10.5, 29.0], "elements": "O O O O O Si Si O Si Si Si Si O O O O O O Si O O O Si O Si Si O Si Si O O O O O O Si O O O O Si O O O O Si Si Si O O O Si Si Si O O O O O O O Si O O O Si O O Si Si O O Hf Hf O Hf Hf O Hf O O O O O Hf O O O O Hf O O Hf Hf Hf Hf Hf O Hf O O Hf Hf O O O O O O O O Hf O O Hf O Hf O O O O O Hf O O Hf O O O O O Hf O O O O Hf O Hf O O O Hf O O O Sn La O Sn O O O La O O Sn O O O Sn O O Sn Sn O O", "tags": "11100010101011010011110001001100010111001110101101010011110111000111000021212112221112111112212111112221211122222222222121111112212221112112122211111111111111111111111", "positions_angstrom": [[7.62, 0.569, 9.818], [1.101, 8.214, 9.279], [10.418, 7.452, 11.549], [3.056, 2.138, 5.145], [9.836, 2.84, 7.438], [6.588, 8.017, 8.394], [9.44, 6.099, 11.577], [6.633, 6.939, 7.19], [2.729, 8.249, 9.151], [5.746, 5.693, 6.702], [5.994, 3.339, 11.255], [9.728, 3.36, 5.883], [9.469, 9.454, 10.258], [3.621, 1.619, 17.962], [7.892, 8.933, 8.24], [1.222, 9.677, 11.519], [4.562, 0.267, 6.312], [6.863, 2.815, 7.378], [6.285, 6.435, 11.225], [3.011, 1.527, 10.504], [7.266, 2.374, 11.659], [6.222, 7.328, 9.809], [1.737, 2.535, 5.978], [1.404, 1.349, 7.055], [3.181, 6.99, 6.558], [0.986, 5.073, 9.852], [0.522, 5.616, 8.387], [4.098, 9.515, 7.179], [0.332, 8.697, 10.587], [3.443, 0.114, 12.59], [2.936, 9.624, 8.33], [5.341, 8.984, 8.068], [10.031, 4.957, 6.008], [1.717, 5.489, 15.998], [1.696, 6.51, 6.156], [4.137, 1.254, 11.624], [3.373, 8.562, 10.628], [1.968, 6.086, 10.618], [3.284, 7.019, 8.192], [5.412, 4.876, 8.064], [3.506, 8.207, 16.655], [0.505, 1.449, 9.56], [6.62, 4.789, 11.427], [1.871, 3.975, 6.747], [4.714, 2.724, 12.139], [6.883, 3.196, 5.783], [1.536, 2.225, 10.55], [2.692, 4.911, 14.78], [3.531, 8.483, 6.056], [0.897, 2.29, 12.009], [0.426, 2.668, 5.023], [2.738, 9.278, 11.979], [5.512, 3.273, 8.178], [0.095, 1.511, 8.01], [10.094, 4.924, 10.718], [8.054, 6.732, 11.141], [1.726, 3.656, 9.805], [1.101, 3.461, 17.785], [6.562, 4.777, 5.653], [5.475, 0.448, 11.179], [7.831, 0.085, 12.523], [8.622, 10.1, 9.029], [9.449, 0.382, 7.912], [4.343, 6.039, 5.978], [8.344, 2.953, 5.175], [7.048, 0.787, 11.304], [5.572, 2.934, 9.738], [6.344, 7.271, 12.727], [0.892, 5.282, 6.848], [4.426, 1.811, 5.936], [4.299, 2.592, 7.359], [5.72, 2.302, 5.088], [7.135, 1.99, 23.322], [0.392, 2.927, 19.686], [1.882, 0.846, 23.741], [0.23, 8.169, 19.588], [3.634, 1.996, 23.321], [5.158, 7.09, 19.757], [8.731, 10.617, 18.369], [1.879, 6.1, 23.749], [0.131, 3.249, 21.743], [8.882, 8.539, 23.69], [3.755, 4.316, 18.134], [1.17, 0.834, 16.078], [3.627, 2.881, 19.665], [5.386, 0.846, 23.744], [1.919, 1.834, 19.97], [4.627, 6.081, 11.283], [8.807, 7.216, 19.806], [7.168, 2.89, 19.532], [7.113, 1.433, 18.122], [0.129, 5.775, 21.934], [3.629, 7.25, 23.319], [0.249, 9.471, 15.859], [8.882, 9.907, 22.212], [2.274, 2.254, 16.651], [6.97, 8.194, 19.653], [1.87, 4.465, 20.039], [10.343, 5.67, 14.904], [7.021, 9.454, 18.122], [8.879, 6.098, 23.752], [0.131, 1.992, 23.322], [5.383, 9.911, 22.216], [5.555, 4.363, 20.044], [5.381, 6.102, 23.748], [1.84, 9.491, 20.123], [5.363, 1.858, 19.818], [2.073, 7.069, 19.521], [7.134, 0.524, 21.924], [5.381, 3.288, 23.696], [8.883, 3.284, 23.704], [1.881, 9.913, 22.213], [1.878, 8.541, 23.685], [0.131, 8.501, 21.732], [7.132, 7.247, 23.321], [0.131, 0.528, 21.926], [8.881, 4.657, 22.229], [7.141, 3.247, 21.743], [5.378, 8.542, 23.691], [10.02, 7.605, 15.184], [3.632, 8.502, 21.733], [0.14, 6.386, 18.296], [1.973, 5.529, 18.165], [2.0, 8.498, 16.257], [10.159, 10.097, 14.042], [5.317, 0.394, 18.261], [2.948, 3.369, 15.148], [7.136, 8.496, 21.734], [3.631, 5.774, 21.936], [4.552, 8.221, 15.464], [3.635, 0.528, 21.928], [5.382, 4.662, 22.226], [1.884, 3.287, 23.696], [5.32, 9.661, 20.081], [8.86, 4.346, 19.904], [6.97, 4.053, 17.806], [0.13, 7.249, 23.318], [3.682, 6.729, 17.458], [3.538, 8.415, 19.703], [8.88, 0.841, 23.742], [8.812, 9.655, 20.125], [7.134, 5.774, 21.935], [1.879, 4.66, 22.225], [3.634, 3.25, 21.739], [9.356, 5.892, 13.179], [9.064, 5.205, 16.546], [7.713, 3.862, 15.756], [8.676, 8.463, 13.17], [8.849, 10.497, 16.317], [5.736, 6.996, 14.561], [9.215, 1.857, 19.345], [7.423, 2.046, 14.935], [-0.151, 9.314, 17.99], [9.657, 1.761, 13.316], [2.718, 8.071, 13.05], [7.064, 8.716, 14.841], [5.348, 5.553, 18.389], [3.953, 9.242, 17.87], [5.332, 0.459, 16.26], [1.631, 5.232, 13.542], [7.037, 0.115, 15.48], [9.471, 3.724, 14.681], [6.433, 5.355, 15.397], [8.744, 5.735, 18.427], [3.008, 6.28, 12.269], [3.966, 5.759, 14.19], [6.977, 6.682, 18.111]]}, "run_times": ["melt and quench of 2 cells with the learned potential PET-MAD, 64 runs (167 atoms): 2,199 to 6,487 s each on 4 vCPUs (AMD EPYC, Intel Xeon).", "r²SCAN relaxation, 127 runs (167 atoms): 126 to 1,233 s each on 16 vCPUs (AMD EPYC, Intel Xeon).", "HSE06 single point, 4 runs (167 atoms): 661 to 1,401 s each on 16 vCPUs (AMD EPYC, Intel Xeon)."]}